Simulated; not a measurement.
{"material": "amorphous B₄₁Si₃₂P₂₇ oxide", "family": "silicate glasses and oxynitrides", "design": {"base": "B", "second": "Si", "second_percent": 32, "third": "P", "third_percent": 27, "fourth": null, "fourth_percent": 0, "nitrogen": 0}, "nominal_atomic_percent": {"B": 13.99, "O": 65.87, "P": 9.22, "Si": 10.92}, "method": "One cell of this glass, which learned potentials quenched from the melt and DFT then relaxed. One cell's values scatter about the glass's. Springs kept the hot anions from pairing. So fast a quench leaves more disorder than a real glass has, and the composition may really crystallise or unmix. VASP then calculated the cells in r²SCAN+rVV10 at one k-point, without spin. A cell counts as relaxed if no force is over 0.15 eV/Å. A learned potential proposes how the ions follow a strain or a field, and directions in which it slides are pinned. That can leave one cell's modulus a fifth too high. The moduli are Voigt's averages, an upper bound. Neighbours are counted within 1.32 times the cation's usual distance to its three nearest anions, and their means are over the cations. The mean bond length averages each kind of bond's median. The formation energy is from the elements' crystals and molecules, whose runs had their own cutoff and k-meshes, with no correction. The electrons' responses are plain r²SCAN's. The spectrum is of independent electrons on a finer mesh, with the empty bands raised by HSE06's shift. Tauc's line is fitted where α is 30,000 to 200,000 per cm, and no gap is given where it ends well below the cells' lowest transitions. The index is at 633 nm, from ε∞ in a finite field, with that spectrum's dispersion.", "check_against_measurements": {"summary": "Against measurements on dense films and bulk glasses of oxides and oxynitrides, this method's mean error, and its root-mean-square error in a change, were: density 1% low and 5% (45 cases); Young's modulus 18% low and 21% (29 cases); index 1% high and 3% (34 cases); dielectric constant κ 3% low and 37% (76 cases); Tauc gap 13% low and 23% (31 cases, and 1 with no value). Over amorphous materials of all sorts, they were 1% high and 2% for 50 bond lengths, and 1% high and 13% for 53 coordination numbers. No formation energy or thermal conductivity was compared.", "properties": {"density": {"bar": "met", "least_change_taken_as_resolved": "12%"}, "Young's modulus": {"bar": "missed, with an error in a change of 21% (23% among films), against a bar of 11% and 64% for predicting no change", "least_change_taken_as_resolved": "26%"}, "refractive index": {"bar": "missed, with an error in a change of 4.1% among films, against a bar of 3.5% and 19% for predicting no change", "least_change_taken_as_resolved": "7%"}, "dielectric constant κ": {"bar": "missed, with an error in a change of 37% (45% among films), against a bar of 15% and 90% for predicting no change", "least_change_taken_as_resolved": "57%"}, "Tauc gap": {"bar": "missed, with an error in a change of 23%, against a bar of 9% and 39% for predicting no change", "least_change_taken_as_resolved": "26%"}, "mean bond length": {"bar": "missed, with an error in a change of 2.7% among films, against a bar of 2% and 22% for predicting no change", "least_change_taken_as_resolved": "4%"}, "mean coordination number": {"bar": "missed, with an error in a change of 13% (15% among films), against a bar of 10% and 69% for predicting no change", "least_change_taken_as_resolved": "17%"}}}, "atoms_in_the_cell": {"B": 14, "O": 68, "P": 10, "Si": 11}, "density_g_per_cm3": 2.153, "youngs_modulus_gpa": 48.674, "mean_coordination": 3.686, "mean_bond_length_angstrom": 1.512, "formation_energy_ev_per_atom": -2.567, "bulk_modulus_gpa": 25.391, "shear_modulus_gpa": 20.616, "failures": [], "structure_from_the_learned_potential": {"cubic_cell_side_angstrom": 11.255, "positions_angstrom": {"B": [[4.423, 10.824, 4.348], [4.178, 1.457, 8.171], [0.274, 2.779, 8.139], [6.546, 7.743, 1.623], [4.999, 7.043, 10.998], [2.86, 10.615, 2.346], [2.624, 8.229, 2.045], [10.636, 10.085, 0.562], [6.853, 6.252, 6.488], [0.209, 8.075, 2.1], [9.846, 4.543, 0.564], [5.968, 9.935, 2.685], [5.856, 0.253, 0.644], [1.949, 1.628, 9.355]], "O": [[7.944, 2.354, 1.511], [7.852, 7.127, 5.962], [9.969, 7.392, 7.323], [10.439, 2.577, 7.296], [7.093, 6.509, 2.033], [8.803, 3.32, 5.623], [5.507, 6.134, 3.851], [4.094, 3.537, 4.987], [4.082, 11.198, 8.158], [2.345, 5.422, 9.824], [3.393, 6.873, 5.258], [0.207, 11.169, 0.544], [0.645, 9.496, 5.914], [0.673, 2.376, 1.235], [2.408, 4.343, 0.954], [10.937, 8.889, 1.077], [6.737, 8.81, 2.413], [4.536, 8.861, 7.642], [0.8, 7.103, 5.062], [2.686, 9.496, 1.55], [1.512, 7.483, 1.923], [2.448, 0.557, 1.866], [0.33, 8.959, 3.406], [10.517, 7.008, 2.397], [6.353, 2.623, 5.13], [9.826, 5.459, 4.268], [6.279, 10.6, 7.072], [8.068, 3.189, 8.07], [5.11, 1.356, 0.352], [5.896, 6.708, 7.294], [11.157, 4.616, 0.214], [6.841, 4.98, 6.118], [5.483, 10.777, 1.725], [2.205, 1.214, 10.618], [3.735, 7.699, 2.708], [5.234, 1.826, 9.001], [2.881, 1.946, 8.435], [5.553, 4.443, 1.893], [8.565, 9.397, 6.779], [11.096, 6.099, 9.046], [4.896, 7.183, 9.639], [4.58, 1.866, 6.748], [6.911, 8.695, 8.723], [8.517, 6.272, 9.099], [4.147, 6.181, 0.332], [4.264, 3.72, 10.509], [1.913, 4.69, 5.419], [3.156, 5.132, 3.364], [5.88, 7.817, 0.433], [4.124, 10.433, 5.768], [4.587, 1.104, 4.342], [9.401, 10.232, 11.187], [9.392, 4.94, 1.791], [7.391, 4.567, 3.614], [0.418, 4.722, 2.707], [8.976, 3.945, 10.962], [5.651, 10.174, 3.974], [9.844, 8.262, 5.0], [2.061, 2.818, 3.637], [6.789, 3.103, 10.598], [8.803, 1.563, 10.531], [1.873, 6.341, 7.418], [9.749, 4.962, 7.247], [8.308, 10.92, 8.89], [3.308, 10.46, 3.607], [0.622, 1.79, 8.965], [6.894, 11.082, 11.1], [0.932, 3.967, 8.083]], "P": [[4.869, 2.198, 5.324], [8.084, 2.709, 0.1], [4.726, 10.313, 7.125], [9.036, 8.038, 6.262], [2.701, 3.946, 4.272], [9.732, 6.118, 8.321], [10.35, 5.573, 2.908], [6.342, 5.328, 2.735], [0.245, 8.576, 4.864], [9.161, 3.438, 7.149]], "Si": [[3.322, 4.899, 11.029], [3.927, 6.52, 3.761], [5.586, 7.841, 8.383], [5.294, 2.483, 10.451], [0.913, 3.959, 1.334], [1.988, 6.288, 5.822], [1.31, 5.419, 8.629], [7.517, 9.958, 7.934], [7.377, 3.885, 5.069], [1.374, 0.99, 0.758], [8.377, 11.248, 10.496]]}}, "structure_relaxed_by_dft": {"cubic_cell_side_angstrom": 11.274, "positions_angstrom": {"B": [[4.399, 10.855, 4.385], [4.235, 1.453, 8.201], [0.308, 2.731, 8.075], [6.516, 7.759, 1.63], [4.982, 7.073, 11.003], [2.875, 10.64, 2.363], [2.644, 8.236, 2.067], [10.668, 10.136, 0.572], [6.864, 6.269, 6.476], [0.217, 8.117, 2.127], [9.878, 4.57, 0.555], [5.949, 9.96, 2.719], [5.871, 0.283, 0.677], [1.968, 1.61, 9.335]], "O": [[8.001, 2.422, 1.5], [7.829, 7.195, 5.973], [9.978, 7.328, 7.289], [10.522, 2.547, 7.182], [7.068, 6.518, 2.033], [8.819, 3.28, 5.577], [5.519, 6.125, 3.881], [4.044, 3.517, 5.067], [4.189, 11.207, 8.215], [2.303, 5.406, 9.859], [3.392, 6.877, 5.294], [0.23, 11.215, 0.538], [0.594, 9.527, 5.948], [0.694, 2.39, 1.266], [2.414, 4.368, 0.992], [10.965, 8.948, 1.112], [6.693, 8.817, 2.44], [4.556, 8.869, 7.634], [0.794, 7.136, 5.093], [2.731, 9.507, 1.577], [1.518, 7.508, 1.941], [2.483, 0.559, 1.844], [0.348, 8.98, 3.435], [10.534, 7.047, 2.416], [6.334, 2.667, 5.103], [9.802, 5.486, 4.253], [6.32, 10.569, 7.041], [8.159, 3.059, 8.03], [5.139, 1.393, 0.369], [5.878, 6.687, 7.273], [11.195, 4.615, 0.225], [6.926, 4.995, 6.109], [5.497, 10.837, 1.769], [2.207, 1.268, 10.627], [3.746, 7.686, 2.734], [5.257, 1.87, 9.046], [2.917, 1.906, 8.418], [5.521, 4.469, 1.905], [8.649, 9.4, 6.829], [11.058, 6.039, 9.041], [4.91, 7.194, 9.639], [4.678, 1.841, 6.775], [6.934, 8.668, 8.693], [8.481, 6.22, 9.014], [4.105, 6.23, 0.317], [4.269, 3.757, 10.55], [1.891, 4.715, 5.443], [3.169, 5.12, 3.413], [5.86, 7.835, 0.436], [4.114, 10.49, 5.816], [4.576, 1.118, 4.365], [9.433, 10.295, 11.211], [9.41, 4.996, 1.771], [7.392, 4.566, 3.581], [0.401, 4.765, 2.721], [9.013, 3.971, 10.959], [5.621, 10.188, 4.01], [9.853, 8.273, 4.996], [2.017, 2.843, 3.679], [6.808, 3.149, 10.631], [8.796, 1.59, 10.538], [1.841, 6.338, 7.451], [9.767, 4.901, 7.217], [8.285, 10.928, 8.926], [3.277, 10.501, 3.645], [0.649, 1.727, 8.893], [6.92, 11.123, 11.167], [0.938, 3.937, 8.097]], "P": [[4.875, 2.203, 5.348], [8.113, 2.752, 0.081], [4.763, 10.323, 7.143], [9.056, 8.039, 6.262], [2.682, 3.952, 4.319], [9.718, 6.061, 8.279], [10.348, 5.615, 2.906], [6.332, 5.339, 2.738], [0.229, 8.604, 4.891], [9.217, 3.369, 7.092]], "Si": [[3.303, 4.922, 11.063], [3.937, 6.516, 3.8], [5.593, 7.826, 8.366], [5.309, 2.53, 10.493], [0.921, 3.974, 1.37], [1.974, 6.312, 5.855], [1.278, 5.395, 8.65], [7.548, 9.951, 7.939], [7.403, 3.893, 5.043], [1.396, 1.014, 0.756], [8.385, 0.011, 10.524]]}}, "run_times": ["melt and quench on the learned potential PET-MAD-S 1.6 (with VASP's single points, to correct its pressure), 6 runs (97 to 103 atoms): 6,038 to 16,814 s each on 4 vCPUs (AMD EPYC).", "r²SCAN+rVV10 relaxation in VASP, 6 runs (97 to 103 atoms): 544 to 1,540 s each on 16 vCPUs (AMD EPYC, Intel Xeon).", "r²SCAN response to a field in VASP, 4 runs (97 to 103 atoms): 920 to 2,825 s each on 16 vCPUs (AMD EPYC, Intel Xeon).", "r²SCAN+rVV10 force constants in VASP, 4 runs (97 to 103 atoms): 469 to 687 s each on 16 vCPUs (AMD EPYC, Intel Xeon).", "r²SCAN+rVV10 elastic constants in VASP, 6 runs (97 to 103 atoms): 651 to 931 s each on 16 vCPUs (AMD EPYC, Intel Xeon).", "HSE06 levels in VASP, 4 runs (97 to 103 atoms): 109 to 173 s each on 16 vCPUs (AMD EPYC, Intel Xeon).", "r²SCAN optical spectrum in VASP, 4 runs (97 to 103 atoms): 466 to 997 s each on 16 vCPUs (AMD EPYC, Intel Xeon).", "r²SCAN response to a field in VASP (again, by damped steps, as the Born charges had missed their sum rule), 2 runs (102 to 103 atoms): 1,973 to 2,291 s each on 16 vCPUs (AMD EPYC)."]}